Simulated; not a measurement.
{"formula": "Na4Sc3RuO8", "space_group": "R-3m", "property": "a calculation that gave no result", "of": {"calculation": "a Mössbauer calculation", "settings": {"element": "Ru"}}, "method": {"name": "a Mössbauer calculation, for the crystal as relaxed in r²SCAN", "program": "dft"}, "notes": ["The remaining notes are on the crystal's structure and ground state.", "r²SCAN can choose the wrong magnetic order, or give one to a crystal that really has none."], "caution": "The crystal's structure or ground state is in some doubt; see the notes after the results.", "structure": {"cell": {"a": 6.239, "c": 16.195}, "sites": [["Na", "3a", 0, 0, 0], ["Na", "9e", 0.5, 0, 0], ["Sc", "9d", 0.5, 0, 0.5], ["Ru", "3b", 0, 0, 0.5], ["O", "6c", 0, 0, 0.2345], ["O", "18h", 0.1664, 0.8336, 0.5698]], "relaxed_in": "r²SCAN", "starting_structure": "a calculated one from the Alexandria database"}, "ground_state": {"method": "r²SCAN", "program": "dft", "energy_above_hull_meV_per_atom": 27, "magnetic_order": "antiferromagnetic"}, "notes_on_the_results": {"notes": ["The electrons settled in another state when they were calculated again.", "The remaining notes are on the crystal's structure and ground state.", "Without a U, the gap in r²SCAN of a compound with moments on an open d shell can be several times too narrow.", "The ground state leaves out spin–orbit coupling, which is strong on Ru, and can change or remove the moments, and with them the order and any gap."]}, "run_times": {"this_calculation": ["r²SCAN single point with electric field gradients (32 atoms, 108 k-points, spin-polarised): 62 s on 16 vCPUs (Intel Xeon)."]}}